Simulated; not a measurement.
{"formula": "HfZr3BN3", "space_group": "Pm-3m", "property": "electric field gradients and quadrupole couplings", "method": {"name": "r²SCAN", "program": "dft", "known_error": "In our tests on 74 crystals, 83 quadrupole couplings of various elements lay typically 10% from the measured ones, and within 25% four times in five, though small ones can be far off."}, "notes": ["The gradients are for atoms at rest. Vzz is the tensor's principal value of largest size. A coupling is the size of eQVzz/h, for the isotope's tabulated quadrupole moment Q (Stone, IAEA, INDC(NDS)-0833, 2021).", "Spin–orbit coupling is left out, which can move the gradients at and beside Hf. In our tests it moved some heavy elements' by next to nothing, and Bi's in Bi₂Se₃ by over half."], "caution": "Some of these results are doubtful; see the notes after them.", "values": {"sites": {"Hf": {"Vzz_1e21_V_per_m2": 0.0}, "Zr": {"Vzz_1e21_V_per_m2": -9.39, "asymmetry": 0.0, "isotope": "91Zr", "quadrupole_coupling_size_MHz": 40.0, "highest_NQR_line_MHz": 12.0}, "B": {"Vzz_1e21_V_per_m2": 0.0}, "N": {"Vzz_1e21_V_per_m2": 1.24, "asymmetry": 0.0, "Vzz_axis": "along ⟨100⟩ (towards a neighbouring Hf)", "isotope": "14N", "quadrupole_coupling_size_MHz": 0.615, "highest_NQR_line_MHz": 0.461}}}, "structure": {"cell": {"a": 4.641}, "sites": [["Hf", "1a", 0, 0, 0], ["Zr", "3c", 0, 0.5, 0.5], ["B", "1b", 0.5, 0.5, 0.5], ["N", "3d", 0.5, 0, 0]], "relaxed_in": "r²SCAN", "starting_structure": "a calculated one, made by putting other elements into a structure from the Materials Project or the Crystallography Open Database and relaxing it with the learned potential PET-OMat"}, "ground_state": {"method": "r²SCAN", "program": "dft", "energy_above_hull_meV_per_atom": 46, "magnetic_order": "none"}, "notes_on_the_results": {"notes": ["Among the atoms of N, Vzz lies along 3 different directions.", "By Löwdin's projections, N's p orbital along the axis of Vzz holds 1.41 electrons, and the two across it 1.42 each on average. These counts move charge from anions to cations, so they compare only between sites with like neighbours, and to about 0.03 electron. In our tests an imbalance of under 0.2 electron followed the gradient poorly.", "At Zr, a coarser mesh of k-points may change the gradient by up to a quarter, or by 0.04 × 10²¹ V/m² where it is small."]}, "run_times": {"this_property": ["r²SCAN single point with electric field gradients, 2 runs (8 atoms): 10 s (4,000 k-points) and 10 s (2,048 k-points) on 4 vCPUs (AMD EPYC).", "r²SCAN single point (8 atoms, 864 k-points): 8 s on 4 vCPUs (AMD EPYC).", "Together these used 1.9 vCPU-minutes."]}}